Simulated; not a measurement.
{"formula": "CaSn4Se6", "space_group": "P1", "property": "band gap under pressure", "method": {"name": "r²SCAN+rVV10, from cells of slightly less and more volume with the shape and atoms relaxed, at 0 K", "program": "dft", "known_error": "In our tests of r²SCAN on nine mostly stiff crystals without moments, the gap's dE/d ln V was on average 1.0 eV from the measured one and its dE/dP 7 meV per GPa, though a soft crystal's error per GPa can be many times that."}, "notes": ["The slopes leave out spin–orbit coupling, which can change them."], "caution": "Some of these results are doubtful; see the notes after them.", "structure": {"cell": {"a": 6.044, "b": 6.057, "c": 9.244, "alpha": 96.78, "beta": 110.47, "gamma": 92.47}, "sites": [["Ca", "1a", 0, 0, 0], ["Sn", "1a", 0.1033, 0.4103, 0.3163], ["Sn", "1a", 0.3164, 0.9596, 0.6809], ["Sn", "1a", 0.628, 0.8742, 0.2767], ["Sn", "1a", 0.7491, 0.5064, 0.6634], ["Se", "1a", 0.1097, 0.86, 0.3183], ["Se", "1a", 0.3076, 0.4304, 0.6344], ["Se", "1a", 0.5123, 0.0614, 0.0078], ["Se", "1a", 0.6843, 0.3467, 0.3747], ["Se", "1a", 0.7865, 0.932, 0.6579], ["Se", "1a", 1.0043, 0.488, 0.9379]], "relaxed_in": "r²SCAN+rVV10", "starting_structure": "a calculated one from the Alexandria database"}, "values": {"gap_slope_with_pressure_meV_per_GPa": null, "gap_slope_with_log_volume_eV": null, "least_direct_gap_slope_with_log_volume_eV": null, "hydrostatic_bulk_modulus_GPa": null}, "ground_state": {"method": "r²SCAN+rVV10", "program": "dft", "energy_above_hull_meV_per_atom": 118, "band_gap_eV": 0.56, "band_gap_with_spin_orbit_eV": 0.51, "magnetic_order": "none"}, "notes_on_the_results": {"notes": ["Under pressure the cell has a strain that costs next to nothing, so no slope is given.", "Its elastic constants didn't settle whether the structure is mechanically stable, and these results are for it with its symmetry kept.", "The remaining notes are on the crystal's structure and ground state.", "At its size, the gap in r²SCAN+rVV10 is typically 20 to 40% too narrow, by our tests, and can be under half the real one."]}, "run_times": {"this_property": ["r²SCAN+rVV10 relaxation in a fixed cell, 7 runs (11 atoms, 144 k-points): from 1.8 min (10 steps) to 2.8 min (9 steps) on 16 vCPUs (Intel Xeon), summing to 16 min."]}}